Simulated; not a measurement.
{"formula": "Ba2BiFeS5", "space_group": "Pnma", "property": "infrared spectrum", "method": {"name": "r²SCAN+rVV10, from the harmonic vibrations at Γ and the Born charges, with those charges from Berry phases, and with the electronic permittivity in HSE06", "program": "dft", "known_error": "In our tests of r²SCAN on 200 measured infrared and Raman lines of 41 crystals, half of the frequencies were within 1.6% and nine in ten within 7%, soft ones worst, but no intensity was compared with a measurement; none of those tests was on a magnet."}, "notes": ["In our tests HSE06's electronic permittivity was 5% below the measured one in MnO, and 7 to 25% below PBEsol+U's in four oxides.", "By symmetry, the optical modes are 16Ag + 11B1g + 16B2g + 11B3g, seen in Raman spectra alone; 15B1u + 10B2u + 15B3u, seen in infrared spectra alone; and 11Au, seen in neither.", "Only a few kinds of bond are examined in naming a mode's motion, so it may also stretch others.", "The magnetic order has less symmetry than the atoms, and the modes are averaged over its domains, so any splitting that it causes is left out.", "The lines are at their harmonic, transverse frequencies. Stability away from Γ wasn't calculated. Intensities are areas, averaged over directions and for a mole of the formula as it's written. A relative one has the largest as 100, and is null where symmetry forbids the line. Brackets give the direction of the field that is absorbed. Only the main shares of the kinetic energy are given.", "The values leave out spin–orbit coupling.", "The remaining notes are on the crystal's structure and ground state.", "Without a U, the gap in r²SCAN+rVV10 of a compound with moments on an open d shell can be several times too narrow.", "r²SCAN+rVV10 can choose the wrong magnetic order, or give one to a crystal that really has none."], "caution": "Some of these results are doubtful; see the notes after them.", "values": {"infrared_active_lines": 40, "strongest_line_cm-1": 283, "its_intensity_km_per_mol": 347, "total_intensity_km_per_mol": 3317, "highest_polar_longitudinal_frequency_cm-1": 403, "lines": [{"frequency_cm-1": 42, "symmetry": "Au", "relative_intensity": null, "raman_active": false, "kinetic_energy": "Bi 82%"}, {"frequency_cm-1": 47, "symmetry": "B3u (∥ a)", "relative_intensity": 2, "raman_active": false, "kinetic_energy": "Bi 66%, S 18%"}, {"frequency_cm-1": 48, "symmetry": "Ag", "relative_intensity": null, "raman_active": true, "kinetic_energy": "Ba 44%, Bi 43%"}, {"frequency_cm-1": 54, "symmetry": "B2u (∥ b)", "relative_intensity": 7, "raman_active": false, "kinetic_energy": "Bi 57%, Ba 33%"}, {"frequency_cm-1": 54, "symmetry": "B2g", "relative_intensity": null, "raman_active": true, "kinetic_energy": "Bi 89%"}, {"frequency_cm-1": 55, "symmetry": "Ag", "relative_intensity": null, "raman_active": true, "kinetic_energy": "Bi 46%, Ba 28%, S 18%"}, {"frequency_cm-1": 55, "symmetry": "B3g", "relative_intensity": null, "raman_active": true, "kinetic_energy": "Ba 58%, Bi 28%"}, {"frequency_cm-1": 56, "symmetry": "B1u (∥ c)", "relative_intensity": 0, "raman_active": false, "kinetic_energy": "Bi 61%, Ba 27%"}, {"frequency_cm-1": 57, "symmetry": "B2g", "relative_intensity": null, "raman_active": true, "kinetic_energy": "Bi 79%"}, {"frequency_cm-1": 59, "symmetry": "B3g", "relative_intensity": null, "raman_active": true, "kinetic_energy": "Ba 71%, S 16%"}, {"frequency_cm-1": 61, "symmetry": "Ag", "relative_intensity": null, "raman_active": true, "kinetic_energy": "Bi 59%, Ba 29%"}, {"frequency_cm-1": 62, "symmetry": "B1g", "relative_intensity": null, "raman_active": true, "kinetic_energy": "Ba 63%, Bi 29%"}, {"frequency_cm-1": 63, "symmetry": "Au", "relative_intensity": null, "raman_active": false, "kinetic_energy": "Ba 83%"}, {"frequency_cm-1": 67, "symmetry": "B3g", "relative_intensity": null, "raman_active": true, "kinetic_energy": "Ba 68%, Bi 17%"}, {"frequency_cm-1": 68, "symmetry": "B2u (∥ b)", "relative_intensity": 2, "raman_active": false, "kinetic_energy": "Ba 82%"}, {"frequency_cm-1": 69, "symmetry": "B1u (∥ c)", "relative_intensity": 0, "raman_active": false, "kinetic_energy": "Bi 53%, Ba 37%"}, {"frequency_cm-1": 70, "symmetry": "B1g", "relative_intensity": null, "raman_active": true, "kinetic_energy": "Ba 91%"}, {"frequency_cm-1": 70, "symmetry": "B3u (∥ a)", "relative_intensity": 0, "raman_active": false, "kinetic_energy": "Ba 45%, Bi 43%"}, {"frequency_cm-1": 72, "symmetry": "Au", "relative_intensity": null, "raman_active": false, "kinetic_energy": "Ba 88%"}, {"frequency_cm-1": 72, "symmetry": "B2u (∥ b)", "relative_intensity": 0, "raman_active": false, "kinetic_energy": "Ba 90%"}, {"frequency_cm-1": 76, "symmetry": "B1g", "relative_intensity": null, "raman_active": true, "kinetic_energy": "Ba 62%, Bi 35%"}, {"frequency_cm-1": 77, "symmetry": "Ag", "relative_intensity": null, "raman_active": true, "kinetic_energy": "Ba 55%, Bi 26%"}, {"frequency_cm-1": 81, "symmetry": "B1u (∥ c)", "relative_intensity": 7, "raman_active": false, "kinetic_energy": "Ba 73%"}, {"frequency_cm-1": 82, "symmetry": "Au", "relative_intensity": null, "raman_active": false, "kinetic_energy": "Ba 99%"}, {"frequency_cm-1": 85, "symmetry": "B1g", "relative_intensity": null, "raman_active": true, "kinetic_energy": "Ba 72%, Bi 25%"}, {"frequency_cm-1": 87, "symmetry": "Ag", "relative_intensity": null, "raman_active": true, "kinetic_energy": "Ba 84%"}, {"frequency_cm-1": 89, "symmetry": "B3g", "relative_intensity": null, "raman_active": true, "kinetic_energy": "Ba 58%, Bi 36%"}, {"frequency_cm-1": 90, "symmetry": "B2g", "relative_intensity": null, "raman_active": true, "kinetic_energy": "Ba 87%"}, {"frequency_cm-1": 92, "symmetry": "B1u (∥ c)", "relative_intensity": 0, "raman_active": false, "kinetic_energy": "Ba 74%"}, {"frequency_cm-1": 94, "symmetry": "B2g", "relative_intensity": null, "raman_active": true, "kinetic_energy": "Ba 90%"}, {"frequency_cm-1": 99, "symmetry": "B3u (∥ a)", "relative_intensity": 6, "raman_active": false, "kinetic_energy": "Ba 81%"}, {"frequency_cm-1": 101, "symmetry": "B2g", "relative_intensity": null, "raman_active": true, "kinetic_energy": "Ba 50%, S 24%, Fe 23%"}, {"frequency_cm-1": 107, "symmetry": "Au", "relative_intensity": null, "raman_active": false, "kinetic_energy": "S 41%, Fe 39%, Ba 17%", "motion": "shifts FeS₄ groups"}, {"frequency_cm-1": 112, "symmetry": "B3u (∥ a)", "relative_intensity": 16, "raman_active": false, "kinetic_energy": "S 43%, Fe 33%"}, {"frequency_cm-1": 114, "symmetry": "B1u (∥ c)", "relative_intensity": 11, "raman_active": false, "kinetic_energy": "Fe 42%, S 41%, Ba 17%", "motion": "shifts FeS₄ groups"}, {"frequency_cm-1": 114, "symmetry": "Ag", "relative_intensity": null, "raman_active": true, "kinetic_energy": "Fe 33%, S 33%, Ba 30%", "motion": "shifts FeS₄ groups"}, {"frequency_cm-1": 115, "symmetry": "B2u (∥ b)", "relative_intensity": 85, "raman_active": false, "kinetic_energy": "S 35%, Fe 32%, Ba 32%"}, {"frequency_cm-1": 118, "symmetry": "B2g", "relative_intensity": null, "raman_active": true, "kinetic_energy": "S 41%, Ba 31%, Fe 26%"}, {"frequency_cm-1": 118, "symmetry": "B3u (∥ a)", "relative_intensity": 5, "raman_active": false, "kinetic_energy": "Ba 97%"}, {"frequency_cm-1": 123, "symmetry": "B1g", "relative_intensity": null, "raman_active": true, "kinetic_energy": "S 54%, Fe 40%", "motion": "shifts FeS₄ groups"}, {"frequency_cm-1": 131, "symmetry": "B3u (∥ a)", "relative_intensity": 28, "raman_active": false, "kinetic_energy": "S 40%, Fe 34%, Bi 20%", "motion": "shifts FeS₄ groups"}, {"frequency_cm-1": 133, "symmetry": "B3g", "relative_intensity": null, "raman_active": true, "kinetic_energy": "S 50%, Fe 25%, Ba 24%"}, {"frequency_cm-1": 134, "symmetry": "Au", "relative_intensity": null, "raman_active": false, "kinetic_energy": "S 98%", "motion": "turns FeS₄ groups"}, {"frequency_cm-1": 134, "symmetry": "B1u (∥ c)", "relative_intensity": 63, "raman_active": false, "kinetic_energy": "S 39%, Fe 30%, Bi 17%"}, {"frequency_cm-1": 137, "symmetry": "B3g", "relative_intensity": null, "raman_active": true, "kinetic_energy": "S 79%", "motion": "turns FeS₄ groups"}, {"frequency_cm-1": 139, "symmetry": "B2u (∥ b)", "relative_intensity": 33, "raman_active": false, "kinetic_energy": "S 87%", "motion": "turns FeS₄ groups"}, {"frequency_cm-1": 140, "symmetry": "Ag", "relative_intensity": null, "raman_active": true, "kinetic_energy": "S 68%, Fe 22%"}, {"frequency_cm-1": 141, "symmetry": "B2g", "relative_intensity": null, "raman_active": true, "kinetic_energy": "S 52%, Fe 35%", "motion": "shifts FeS₄ groups"}, {"frequency_cm-1": 145, "symmetry": "B3u (∥ a)", "relative_intensity": 7, "raman_active": false, "kinetic_energy": "S 89%", "motion": "turns FeS₄ groups"}, {"frequency_cm-1": 146, "symmetry": "Ag", "relative_intensity": null, "raman_active": true, "kinetic_energy": "S 71%, Fe 19%"}, {"frequency_cm-1": 146, "symmetry": "B1g", "relative_intensity": null, "raman_active": true, "kinetic_energy": "S 95%", "motion": "turns FeS₄ groups"}, {"frequency_cm-1": 147, "symmetry": "B1u (∥ c)", "relative_intensity": 0, "raman_active": false, "kinetic_energy": "S 87%", "motion": "turns FeS₄ groups"}, {"frequency_cm-1": 149, "symmetry": "B2g", "relative_intensity": null, "raman_active": true, "kinetic_energy": "S 75%", "motion": "turns FeS₄ groups"}, {"frequency_cm-1": 155, "symmetry": "Au", "relative_intensity": null, "raman_active": false, "kinetic_energy": "S 96%"}, {"frequency_cm-1": 160, "symmetry": "B1g", "relative_intensity": null, "raman_active": true, "kinetic_energy": "S 90%"}, {"frequency_cm-1": 163, "symmetry": "B2u (∥ b)", "relative_intensity": 4, "raman_active": false, "kinetic_energy": "S 94%"}, {"frequency_cm-1": 166, "symmetry": "B3g", "relative_intensity": null, "raman_active": true, "kinetic_energy": "S 92%"}, {"frequency_cm-1": 166, "symmetry": "Au", "relative_intensity": null, "raman_active": false, "kinetic_energy": "S 91%"}, {"frequency_cm-1": 167, "symmetry": "B2u (∥ b)", "relative_intensity": 16, "raman_active": false, "kinetic_energy": "S 88%"}, {"frequency_cm-1": 168, "symmetry": "Ag", "relative_intensity": null, "raman_active": true, "kinetic_energy": "S 87%"}, {"frequency_cm-1": 170, "symmetry": "B1u (∥ c)", "relative_intensity": 59, "raman_active": false, "kinetic_energy": "S 90%"}, {"frequency_cm-1": 170, "symmetry": "B2g", "relative_intensity": null, "raman_active": true, "kinetic_energy": "S 94%"}, {"frequency_cm-1": 170, "symmetry": "B3u (∥ a)", "relative_intensity": 7, "raman_active": false, "kinetic_energy": "S 94%"}, {"frequency_cm-1": 172, "symmetry": "B3g", "relative_intensity": null, "raman_active": true, "kinetic_energy": "S 77%, Fe 21%"}, {"frequency_cm-1": 174, "symmetry": "B1g", "relative_intensity": null, "raman_active": true, "kinetic_energy": "S 89%", "motion": "bends FeS₄ groups"}, {"frequency_cm-1": 177, "symmetry": "B2u (∥ b)", "relative_intensity": 21, "raman_active": false, "kinetic_energy": "S 95%"}, {"frequency_cm-1": 184, "symmetry": "B3g", "relative_intensity": null, "raman_active": true, "kinetic_energy": "S 98%", "motion": "bends FeS₄ groups"}, {"frequency_cm-1": 186, "symmetry": "Ag", "relative_intensity": null, "raman_active": true, "kinetic_energy": "S 89%", "motion": "bends FeS₄ groups"}, {"frequency_cm-1": 186, "symmetry": "B3u (∥ a)", "relative_intensity": 41, "raman_active": false, "kinetic_energy": "S 87%", "motion": "bends FeS₄ groups"}, {"frequency_cm-1": 190, "symmetry": "B2g", "relative_intensity": null, "raman_active": true, "kinetic_energy": "S 90%", "motion": "bends FeS₄ groups"}, {"frequency_cm-1": 192, "symmetry": "B1u (∥ c)", "relative_intensity": 0, "raman_active": false, "kinetic_energy": "S 92%", "motion": "bends FeS₄ groups"}, {"frequency_cm-1": 193, "symmetry": "B1g", "relative_intensity": null, "raman_active": true, "kinetic_energy": "S 94%"}, {"frequency_cm-1": 199, "symmetry": "Au", "relative_intensity": null, "raman_active": false, "kinetic_energy": "S 98%"}, {"frequency_cm-1": 199, "symmetry": "Ag", "relative_intensity": null, "raman_active": true, "kinetic_energy": "S 87%", "motion": "bends FeS₄ groups"}, {"frequency_cm-1": 203, "symmetry": "B1u (∥ c)", "relative_intensity": 8, "raman_active": false, "kinetic_energy": "S 92%", "motion": "bends FeS₄ groups"}, {"frequency_cm-1": 203, "symmetry": "B2u (∥ b)", "relative_intensity": 42, "raman_active": false, "kinetic_energy": "S 93%", "motion": "stretches Bi–S"}, {"frequency_cm-1": 207, "symmetry": "Au", "relative_intensity": null, "raman_active": false, "kinetic_energy": "S 93%", "motion": "bends FeS₄ groups"}, {"frequency_cm-1": 211, "symmetry": "B2g", "relative_intensity": null, "raman_active": true, "kinetic_energy": "S 92%", "motion": "bends FeS₄ groups"}, {"frequency_cm-1": 221, "symmetry": "Ag", "relative_intensity": null, "raman_active": true, "kinetic_energy": "S 92%", "motion": "bends FeS₄ groups"}, {"frequency_cm-1": 221, "symmetry": "B3u (∥ a)", "relative_intensity": 1, "raman_active": false, "kinetic_energy": "S 94%", "motion": "bends FeS₄ groups"}, {"frequency_cm-1": 227, "symmetry": "B2g", "relative_intensity": null, "raman_active": true, "kinetic_energy": "S 93%", "motion": "bends FeS₄ groups"}, {"frequency_cm-1": 227, "symmetry": "B3g", "relative_intensity": null, "raman_active": true, "kinetic_energy": "S 97%", "motion": "stretches Bi–S"}, {"frequency_cm-1": 230, "symmetry": "B1g", "relative_intensity": null, "raman_active": true, "kinetic_energy": "S 96%", "motion": "stretches Bi–S"}, {"frequency_cm-1": 234, "symmetry": "B1u (∥ c)", "relative_intensity": 79, "raman_active": false, "kinetic_energy": "S 86%", "motion": "bends FeS₄ groups"}, {"frequency_cm-1": 239, "symmetry": "B3u (∥ a)", "relative_intensity": 0, "raman_active": false, "kinetic_energy": "S 83%", "motion": "bends FeS₄ groups"}, {"frequency_cm-1": 283, "symmetry": "B3u (∥ a)", "relative_intensity": 100, "raman_active": false, "kinetic_energy": "S 89%", "motion": "stretches Bi–S"}, {"frequency_cm-1": 284, "symmetry": "B2g", "relative_intensity": null, "raman_active": true, "kinetic_energy": "S 88%", "motion": "stretches Bi–S"}, {"frequency_cm-1": 286, "symmetry": "Ag", "relative_intensity": null, "raman_active": true, "kinetic_energy": "S 91%", "motion": "stretches Bi–S"}, {"frequency_cm-1": 289, "symmetry": "B1u (∥ c)", "relative_intensity": 0, "raman_active": false, "kinetic_energy": "S 88%", "motion": "stretches Bi–S"}, {"frequency_cm-1": 334, "symmetry": "B2u (∥ b)", "relative_intensity": 96, "raman_active": false, "kinetic_energy": "S 61%, Fe 39%", "motion": "stretches Fe–S antisymmetrically"}, {"frequency_cm-1": 335, "symmetry": "Au", "relative_intensity": null, "raman_active": false, "kinetic_energy": "S 61%, Fe 39%", "motion": "stretches Fe–S antisymmetrically"}, {"frequency_cm-1": 336, "symmetry": "B1u (∥ c)", "relative_intensity": 25, "raman_active": false, "kinetic_energy": "S 92%", "motion": "stretches Fe–S"}, {"frequency_cm-1": 336, "symmetry": "B3u (∥ a)", "relative_intensity": 0, "raman_active": false, "kinetic_energy": "S 95%", "motion": "stretches Fe–S"}, {"frequency_cm-1": 344, "symmetry": "B3g", "relative_intensity": null, "raman_active": true, "kinetic_energy": "S 65%, Fe 34%", "motion": "stretches Fe–S antisymmetrically"}, {"frequency_cm-1": 344, "symmetry": "B1g", "relative_intensity": null, "raman_active": true, "kinetic_energy": "S 65%, Fe 34%", "motion": "stretches Fe–S antisymmetrically"}, {"frequency_cm-1": 345, "symmetry": "B2g", "relative_intensity": null, "raman_active": true, "kinetic_energy": "S 98%", "motion": "stretches Fe–S symmetrically"}, {"frequency_cm-1": 346, "symmetry": "Ag", "relative_intensity": null, "raman_active": true, "kinetic_energy": "S 98%", "motion": "stretches Fe–S symmetrically"}, {"frequency_cm-1": 356, "symmetry": "Ag", "relative_intensity": null, "raman_active": true, "kinetic_energy": "S 62%, Fe 38%", "motion": "stretches Fe–S antisymmetrically"}, {"frequency_cm-1": 358, "symmetry": "B3u (∥ a)", "relative_intensity": 80, "raman_active": false, "kinetic_energy": "S 65%, Fe 35%", "motion": "stretches Fe–S antisymmetrically"}, {"frequency_cm-1": 360, "symmetry": "B1u (∥ c)", "relative_intensity": 21, "raman_active": false, "kinetic_energy": "S 66%, Fe 34%", "motion": "stretches Fe–S antisymmetrically"}, {"frequency_cm-1": 376, "symmetry": "B2g", "relative_intensity": null, "raman_active": true, "kinetic_energy": "S 65%, Fe 34%", "motion": "stretches Fe–S antisymmetrically"}, {"frequency_cm-1": 388, "symmetry": "Ag", "relative_intensity": null, "raman_active": true, "kinetic_energy": "S 61%, Fe 39%", "motion": "stretches Fe–S antisymmetrically"}, {"frequency_cm-1": 388, "symmetry": "B2g", "relative_intensity": null, "raman_active": true, "kinetic_energy": "S 61%, Fe 39%", "motion": "stretches Fe–S antisymmetrically"}, {"frequency_cm-1": 389, "symmetry": "B3u (∥ a)", "relative_intensity": 22, "raman_active": false, "kinetic_energy": "S 62%, Fe 38%", "motion": "stretches Fe–S antisymmetrically"}, {"frequency_cm-1": 390, "symmetry": "B1u (∥ c)", "relative_intensity": 59, "raman_active": false, "kinetic_energy": "S 62%, Fe 37%", "motion": "stretches Fe–S antisymmetrically"}]}, "structure": {"cell": {"a": 12.099, "b": 8.896, "c": 8.831}, "sites": [["Ba", "8d", 0.1773, 0.0098, 0.1138], ["Bi", "4c", 0.4855, 0.25, 0.9625], ["Fe", "4c", 0.4048, 0.25, 0.3265], ["S", "4c", 0.0043, 0.25, 0.9651], ["S", "4c", 0.2243, 0.25, 0.3819], ["S", "4c", 0.2857, 0.25, 0.8695], ["S", "8d", 0.0549, 0.5466, 0.6809]], "relaxed_in": "r²SCAN+rVV10", "starting_structure": "a measured one from the Crystallography Open Database"}, "ground_state": {"method": "r²SCAN+rVV10", "program": "dft", "energy_above_hull_meV_per_atom": 0, "magnetic_order": "antiferromagnetic"}, "notes_on_the_results": {"notes": ["The second strongest line, at 334 cm⁻¹, is 96% as strong as the strongest, so a small error could make them change places.", "The Born charges, as means over directions and each element's atoms, are 2.59 for Ba, 4.25 for Bi, 1.86 for Fe and −2.26 for S. A line's dipole needn't follow from the mean Born charges, since their principal values run from 2.16 to 3.13 for Ba, from 0.95 to 2.42 for Fe and from −3.46 to −1.35 for S."]}, "run_times": {"this_property": ["r²SCAN+rVV10 finite-difference Γ-point phonons with their ground state (72 atoms, 16 k-points, spin-polarised): 3.6 h on 16 vCPUs (Intel Xeon).", "r²SCAN+rVV10 single point with Berry-phase polarisation, 65 runs (72 atoms, 45 k-points, spin-polarised): 2.0 to 21 min each on 16 vCPUs, summing to 7.4 h.", "HSE06 single point (72 atoms, 9 k-points, spin-polarised): 10 min on 16 vCPUs (Intel Xeon).", "HSE06 DFPT permittivity and Born charges with their ground state (72 atoms, 9 k-points, further k-points of its own for the field's response, spin-polarised): 75 min on 32 vCPUs (AMD EPYC).", "Together these used 218 vCPU-hours."]}}